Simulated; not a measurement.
{"formula": "MnC4H4O4·4H2O", "space_group": "P-1", "property": "electric field gradients and quadrupole couplings", "method": {"name": "r²SCAN+U+rVV10 (U = 1.7 eV on Mn)", "program": "dft", "known_error": "In our tests on 74 crystals, none a known magnet or with a U, 83 quadrupole couplings lay typically 10% from the measured ones, but small ones can be far off, and in four salts with nearly degenerate d orbitals Fe's Mössbauer splittings were mostly 1.6 to 3 times too large."}, "notes": ["The gradients are for atoms at rest. Vzz is the tensor's principal value of largest size. A coupling is the size of eQVzz/h, for the isotope's tabulated quadrupole moment Q (Stone, IAEA, INDC(NDS)-0833, 2021). A site's number counts its element's sites in the structure's order.", "The gradients are those of the magnetic state, whose order, uneven filling of the orbitals or slight distortion can give a site a gradient or an asymmetry that the structure's symmetry forbids. Where it makes a site's atoms differ, the largest is given. An NQR line leaves out the hyperfine field of that order, which would split it.", "Our tests had no ²H. Where water or a CH₃, NH₃ or NH₄ group turns, a measured coupling is an average, and can be far smaller.", "The remaining notes are on the crystal's structure and ground state.", "In our tests on oxides of divalent Mn or Ni, the gap in r²SCAN with a U was mostly too narrow, by up to 1.8 eV.", "r²SCAN+U+rVV10 can choose the wrong magnetic order, or give one to a crystal that really has none."], "caution": "Some of these results are doubtful; see the notes after them.", "structure": {"cell": {"a": 5.212, "b": 5.298, "c": 7.781, "alpha": 84.19, "beta": 76.22, "gamma": 78.66}, "sites": [["Mn", "1a", 0, 0, 0], ["H", "2i", 0.1312, 0.3205, 0.3484], ["H", "2i", 0.1525, 0.4389, 0.6504], ["H", "2i", 0.2019, 0.4496, 0.058], ["H", "2i", 0.2725, 0.8396, 0.6414], ["H", "2i", 0.4299, 0.259, 0.9465], ["H", "2i", 0.442, 0.9974, 0.7102], ["C", "2i", 0.0309, 0.5083, 0.4002], ["C", "2i", 0.2109, 0.6978, 0.3154], ["O", "2i", 0.2351, 0.2872, -0.0006], ["O", "2i", 0.2515, 0.7276, 0.1452], ["O", "2i", 0.3006, 0.8919, 0.7518], ["O", "2i", 0.3162, 0.8138, 0.4039]], "relaxed_in": "r²SCAN+U+rVV10 (U = 1.7 eV on Mn)", "starting_structure": "a measured one from the Crystallography Open Database"}, "values": {"sites": {"Mn": {"Vzz_1e21_V_per_m2": -2.7, "asymmetry": 0.79, "Vzz_axis": "at 14° to its shortest bond (to O)", "isotope": "55Mn", "quadrupole_coupling_size_MHz": 21.6, "highest_NQR_line_MHz": 5.91}, "H1": {"Vzz_1e21_V_per_m2": 2.66, "asymmetry": 0.04, "isotope": "2H", "quadrupole_coupling_size_MHz": 0.184, "highest_NQR_line_MHz": 0.139}, "H2": {"Vzz_1e21_V_per_m2": 2.68, "asymmetry": 0.04, "isotope": "2H", "quadrupole_coupling_size_MHz": 0.185, "highest_NQR_line_MHz": 0.14}, "H3": {"Vzz_1e21_V_per_m2": 3.41, "asymmetry": 0.11, "isotope": "2H", "quadrupole_coupling_size_MHz": 0.236, "highest_NQR_line_MHz": 0.184}, "H4": {"Vzz_1e21_V_per_m2": 3.48, "asymmetry": 0.13, "isotope": "2H", "quadrupole_coupling_size_MHz": 0.24, "highest_NQR_line_MHz": 0.188}, "H5": {"Vzz_1e21_V_per_m2": 3.08, "asymmetry": 0.15, "isotope": "2H", "quadrupole_coupling_size_MHz": 0.213, "highest_NQR_line_MHz": 0.168}, "H6": {"Vzz_1e21_V_per_m2": 3.2, "asymmetry": 0.15, "isotope": "2H", "quadrupole_coupling_size_MHz": 0.221, "highest_NQR_line_MHz": 0.174}, "C1": {"Vzz_1e21_V_per_m2": 0.67, "asymmetry": 0.57}, "C2": {"Vzz_1e21_V_per_m2": 4.23, "asymmetry": 0.51}, "O1": {"Vzz_1e21_V_per_m2": -13.9, "asymmetry": 0.62, "isotope": "17O", "quadrupole_coupling_size_MHz": 8.6, "highest_NQR_line_MHz": 2.42}, "O2": {"Vzz_1e21_V_per_m2": -11.7, "asymmetry": 0.88, "isotope": "17O", "quadrupole_coupling_size_MHz": 7.26, "highest_NQR_line_MHz": 1.96}, "O3": {"Vzz_1e21_V_per_m2": -13.8, "asymmetry": 0.67, "isotope": "17O", "quadrupole_coupling_size_MHz": 8.52, "highest_NQR_line_MHz": 2.38}, "O4": {"Vzz_1e21_V_per_m2": -12.8, "asymmetry": 0.38, "isotope": "17O", "quadrupole_coupling_size_MHz": 7.9, "highest_NQR_line_MHz": 2.31}}}, "ground_state": {"method": "r²SCAN+U+rVV10", "program": "dft", "energy_above_hull_meV_per_atom": 51, "magnetic_order": "ferromagnetic", "kind_of_order_is_decided_in_this_method": false}, "notes_on_the_results": {"notes": ["By Löwdin's projections, Mn's d orbitals hold 5.19 electrons, and dxy + dx²−y² − (dxz + dyz)/2 − dz² is −0.01, with z along the axis of Vzz. These counts move charge from anions to cations, so they compare only between sites with like neighbours, and to about 0.03 electron. A positive imbalance makes Vzz more positive, but uneven p orbitals, which aren't counted, often outweigh it.", "Where the asymmetry is near 1, Vzz's sign and axis say little.", "The remaining notes are on the crystal's structure and ground state.", "Its volume ends 5% smaller than in the measured structure from which it began. The calculation leaves out thermal and zero-point expansion.", "The magnetic order is undecided, since the lowest states are too close to rank with confidence."]}, "run_times": {"this_property": ["r²SCAN+U+rVV10 single point with electric field gradients (25 atoms, 196 k-points, spin-polarised): 29 s on 16 vCPUs (AMD EPYC).", "r²SCAN+U+rVV10 single point (25 atoms, 196 k-points, spin-polarised): 35 s on 16 vCPUs (AMD EPYC).", "Together these used 17 vCPU-minutes."]}}